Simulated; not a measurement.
{"formula": "La2RuRh3P4", "space_group": "P-4m2", "property": "surface energy and work function", "of": {"face": "(1 0 0)", "terminations": ["LaRuRhP2, with LaRh2P2 at 2.10 Å beneath it as cut", "LaRh2P2, with LaRuRhP2 at 2.10 Å beneath it as cut"]}, "method": {"name": "r²SCAN on a slab", "program": "dft", "known_error": "In our r²SCAN tests, work functions were 0.2 eV too low on average and up to 0.7 (37 faces of 16 crystals), and five elements' mean surface energies within 21% of measurement; compounds' are untested."}, "notes": ["The surface stress is rough: in our test on one face of a metal, it went from 0.8 to 1.9 N/m with the mesh and the thickness.", "The cut breaks 14.9 La–P (3.11 to 3.22 Å), 12.4 La–Rh (3.22 to 3.27 Å), 7.4 Rh–P (2.35 to 2.44 Å), 5.0 Ru–Rh (2.97 Å), 2.5 La–Ru (3.27 Å) and 2.5 Ru–P (2.44 Å) bonds per nm², for the two new faces together.", "The slab's two sides differ, so its energy and stress are their means, and any pair of numbers is in the order of the terminations.", "The slab is bare and stoichiometric. A learned potential (PET-OMat) chose its cut and starting positions, from which r²SCAN relaxed it, with its middle held. A reconstruction may have been missed, and no other thickness was tried."], "caution": "Some of these results are doubtful; see the notes after them.", "values": {"mean_surface_energy_J_per_m2": 1.19, "work_function_eV": [3.96, 3.93], "mean_tensile_surface_stress_averaged_over_directions_N_per_m": 2.1, "outer_atoms_move_out_from_slab_middle_A": [{"La": 0.05, "Ru": -0.37, "Rh": 0.11, "P": {"least": -0.02, "greatest": 0.28}}, {"La": 0.01, "Rh": {"least": -0.39, "greatest": 0.1}, "P": {"least": -0.11, "greatest": 0.28}}]}, "structure": {"cell": {"a": 4.197, "c": 9.6}, "sites": [["La", "2g", 0, 0.5, 0.2611], ["Ru", "1a", 0, 0, 0], ["Rh", "1b", 0.5, 0.5, 0], ["Rh", "2g", 0, 0.5, 0.6101], ["P", "1c", 0.5, 0.5, 0.5], ["P", "1d", 0, 0, 0.5], ["P", "2g", 0, 0.5, 0.8695]], "relaxed_in": "r²SCAN", "starting_structure": "a calculated one from the Alexandria database", "slab": {"atoms": 30, "thickness_A": 12.6, "surface_cell": {"a": 4.2, "b": 9.6, "gamma": 90.0}}}, "ground_state": {"method": "r²SCAN", "program": "dft", "energy_above_hull_meV_per_atom": 5, "magnetic_order": "none"}, "notes_on_the_results": {"notes": ["The final run, on a finer mesh than the relaxation's, leaves forces of up to 0.09 eV/Å, so the moves are rough."]}, "run_times": {"this_property": ["The learned potential PET-OMat, first guess at the structure, which DFT may not use (10 atoms): 10 s on 4 vCPUs (AMD EPYC).", "The learned potential PET-OMat, screening and relaxations of candidate slabs, 3 runs (at most 112 atoms): from 22 s (1 face) to 4.7 min (13 faces) on 16 vCPUs, summing to 6.7 min.", "r²SCAN relaxation in a fixed cell, 4 runs (cell with vacuum): from 52 s (20 atoms, 81 k-points, 5 steps) to 2.4 min (40 atoms, 49 k-points, 5 steps) on 16 vCPUs, summing to 6.5 min.", "r²SCAN single point, 8 runs: from 8 s (10 atoms, 1,183 k-points) to 2.5 min (40 atoms, 100 k-points, cell with vacuum) on 16 vCPUs, summing to 9.0 min.", "Together these used 5.9 vCPU-hours.", "These runs were for 4 cuts of its faces together."]}}